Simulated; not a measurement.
{"material": "amorphous Al₁O₁.₂₉N₀.₁₄ on GaAs", "family": "amorphous insulators on silicon, germanium and other cubic channels", "design": {"channel": "GaAs", "host": "Al", "guest": null, "share": 0.2, "nitrogen": 0.1}, "what": "one periodic stack of amorphous Al₁O₁.₂₉N₀.₁₄ and GaAs(001), with two interfaces", "formula": "Al66Ga48As40N10O96", "method": "A stack is periodic, with two abrupt interfaces on GaAs(001), and has no native oxide, interlayer, hydrogen or fixed charge. Both of the channel's faces end in Ga. The insulator has just enough extra anions to take the electrons of the faces' cut bonds. The insulator was melted and quenched between the faces by the learned potential PET-MAD, with every mass set to 25 u, under restraints that keep the channel whole, its back bonds free of anions, the anions apart and the film unpolarised. Then r²SCAN relaxed it for up to about eight steps at one k-point, with the channel's inner planes held, and lined up the two sides by the potentials at their atoms. The insulator's edges are medians over 6 cells of the glass alone, which PET-MAD quenched and r²SCAN relaxed. They are from PBE0 with 1/ε∞ of exact exchange, in one snapshot of PET-MAD's zero-point and 300 K vibrations. The channel's edges are HSE06's at r²SCAN's lattice, with the valence edge raised as spin–orbit coupling raises r²SCAN's. The code is our DFT code, but for the channel's lattice and spin–orbit shift and the glass's ε∞, which are VASP's.", "check_against_measurements": {"summary": "This method failed its check, against internal photoemission from one group on 12 channels and photoemission from seven groups on silicon. Between channels, a change in the insulator's conduction edge over the channel's valence edge was 0.68 eV off (root mean square), where 0.5 was allowed and predicting no change gives 0.70. A change of insulator was 0.69 eV off for electrons, against 0.64, and 0.87 for holes, against 0.92. Without silica, both were about twice as far off as predicting no change. Against internal photoemission, the conduction edges of insulators other than silica lay 0.5 eV too low on silicon, on average, and 0.5 eV too high on germanium. Barriers for holes were 0.7 eV too high on average, and Al₂O₃'s and HfO₂'s on silicon 0.9 to 2.3 eV too high. Nine of the alloy channels weren't compared, SiGe among them. The channel's gap, which the barrier for electrons subtracts, is unchecked, as are the density, the permittivity and the bonds.", "properties": {}}, "caveats": ["The potential feels no long-range field, and it sets where the ions near the interface end up, and so the interface's dipole. Melting eight pairs again in r²SCAN moved their mean barriers by up to 0.7 eV, and the standard errors leave that out.", "A stack has a gap if r²SCAN gives it over 0.3 eV at its one k-point. The others are averaged in, and the mean is unsound if they are the majority.", "By our own rule, a cell is partly crystallised if its cations' strongest Bragg peak is over half a perfect crystal's. Glassy ones have 0.15 to 0.4 of it, and some lie between.", "The hybrid's gaps of these glasses can miss those of real films by about 2 eV either way. Silica's is 9.9 eV against a measured 8.9 (Afanas'ev and Stesmans, 2000)."], "against_photoemission": "This very pair wasn't compared. In the check's Al₂O₃ on GaAs, the insulator's conduction edge over the channel's valence edge is 0.12 eV below one group's measured value, and the barrier for holes is 1.19 eV above what follows from that group's gap of the insulator. Nitrogen moves the valence edge, and this design may miss by another amount.", "this_stack": {"electron_barrier_ev": 1.934, "hole_barrier_ev": 3.312, "r2scan_gap_at_one_k_point_ev": 1.636}, "mean_of_all_stacks": {"electron_barrier_ev": 2.132, "hole_barrier_ev": 3.115, "percent_with_a_gap": 90.0}, "partly_crystallised": false, "strongest_bragg_peak_of_the_cations": 0.217, "mean_atom_of_the_channel_faces": {"bonds_to_insulator_anions": 2.0, "bonds_to_insulator_cations": 0.25, "bonds_along_the_face": 0.0, "share_with_under_four_bonds": 0.062}, "largest_force_left_ev_angstrom": 0.109, "quench_ps": 13.8, "structure_from_learned_potential": {"lattice_angstrom": [[11.336, 0.0, 0.0], [0.0, 11.336, 0.0], [0.0, 0.0, 32.076]], "sites_fractional": [["Ga", 0.9879, 0.0119, 0.4509], ["Ga", 0.2656, 0.2977, 0.4503], ["Ga", 0.9982, 0.4987, 0.4311], ["Ga", 0.271, 0.7919, 0.4542], ["Ga", 0.4809, 0.9912, 0.4383], ["Ga", 0.7837, 0.2833, 0.4393], ["Ga", 0.4816, 0.5001, 0.4431], ["Ga", 0.698, 0.7269, 0.4346], ["As", 0.1388, 0.3819, 0.3939], ["As", 0.3595, 0.1379, 0.403], ["As", 0.1192, 0.8802, 0.4061], ["As", 0.3626, 0.6345, 0.4009], ["As", 0.6208, 0.3764, 0.4014], ["As", 0.8805, 0.1303, 0.3976], ["As", 0.6116, 0.8758, 0.3918], ["As", 0.8664, 0.6343, 0.3982], ["Ga", 0.0053, 0.2511, 0.3529], ["Ga", 0.2411, 0.0034, 0.3575], ["Ga", 0.0047, 0.7578, 0.3555], ["Ga", 0.2585, 0.509, 0.3519], ["Ga", 0.4966, 0.2465, 0.3562], ["Ga", 0.7523, 0.001, 0.3537], ["Ga", 0.4923, 0.742, 0.3521], ["Ga", 0.7455, 0.4989, 0.3539], ["As", 0.125, 0.125, 0.3093], ["As", 0.375, 0.375, 0.3093], ["As", 0.125, 0.625, 0.3093], ["As", 0.375, 0.875, 0.3093], ["As", 0.625, 0.125, 0.3093], ["As", 0.875, 0.375, 0.3093], ["As", 0.625, 0.625, 0.3093], ["As", 0.875, 0.875, 0.3093], ["Ga", 0.0, 0.0, 0.2651], ["Ga", 0.25, 0.25, 0.2651], ["Ga", 0.0, 0.5, 0.2651], ["Ga", 0.25, 0.75, 0.2651], ["Ga", 0.5, 0.0, 0.2651], ["Ga", 0.75, 0.25, 0.2651], ["Ga", 0.5, 0.5, 0.2651], ["Ga", 0.75, 0.75, 0.2651], ["As", 0.125, 0.375, 0.2209], ["As", 0.375, 0.125, 0.2209], ["As", 0.125, 0.875, 0.2209], ["As", 0.375, 0.625, 0.2209], ["As", 0.625, 0.375, 0.2209], ["As", 0.875, 0.125, 0.2209], ["As", 0.625, 0.875, 0.2209], ["As", 0.875, 0.625, 0.2209], ["Ga", 0.0, 0.25, 0.1767], ["Ga", 0.25, 0.0, 0.1767], ["Ga", 0.0, 0.75, 0.1767], ["Ga", 0.25, 0.5, 0.1767], ["Ga", 0.5, 0.25, 0.1767], ["Ga", 0.75, 0.0, 0.1767], ["Ga", 0.5, 0.75, 0.1767], ["Ga", 0.75, 0.5, 0.1767], ["As", 0.125, 0.125, 0.1325], ["As", 0.375, 0.375, 0.1325], ["As", 0.125, 0.625, 0.1325], ["As", 0.375, 0.875, 0.1325], ["As", 0.625, 0.125, 0.1325], ["As", 0.875, 0.375, 0.1325], ["As", 0.625, 0.625, 0.1325], ["As", 0.875, 0.875, 0.1325], ["Ga", 0.002, 0.9983, 0.0909], ["Ga", 0.2551, 0.2494, 0.0885], ["Ga", 0.0013, 0.5038, 0.085], ["Ga", 0.25, 0.7473, 0.086], ["Ga", 0.5075, 0.9903, 0.0873], ["Ga", 0.7475, 0.2525, 0.0901], ["Ga", 0.497, 0.4972, 0.0881], ["Ga", 0.7613, 0.7414, 0.0864], ["As", 0.1424, 0.3749, 0.04], ["As", 0.3866, 0.1264, 0.0447], ["As", 0.1259, 0.8853, 0.0437], ["As", 0.3742, 0.6175, 0.0397], ["As", 0.6188, 0.3672, 0.045], ["As", 0.8744, 0.1218, 0.0506], ["As", 0.6402, 0.8676, 0.0425], ["As", 0.8948, 0.6352, 0.0362], ["Ga", 0.012, 0.2304, 0.0093], ["Ga", 0.2332, 0.0372, 0.0033], ["Ga", 0.0211, 0.8292, 0.9801], ["Ga", 0.2871, 0.4721, 0.9884], ["Ga", 0.5438, 0.1955, 0.9968], ["Ga", 0.7682, 0.001, 0.9988], ["Ga", 0.5272, 0.7255, 0.0013], ["Ga", 0.736, 0.516, 0.0074], ["Al", 0.503, 0.9568, 0.6457], ["Al", 0.1289, 0.3504, 0.8185], ["O", 0.1949, 0.3868, 0.6734], ["Al", 0.7138, 0.0817, 0.4869], ["Al", 0.8886, 0.5886, 0.8874], ["Al", 0.5906, 0.5399, 0.5746], ["Al", 0.5122, 0.713, 0.7839], ["Al", 0.1608, 0.6404, 0.919], ["O", 0.0666, 0.1883, 0.657], ["Al", 0.8592, 0.6798, 0.5708], ["Al", 0.5769, 0.4767, 0.9492], ["Al", 0.7922, 0.8884, 0.5181], ["Al", 0.5168, 0.8407, 0.9114], ["O", 0.2584, 0.538, 0.5505], ["O", 0.4262, 0.4277, 0.9569], ["O", 0.9318, 0.0702, 0.7317], ["Al", 0.9022, 0.1926, 0.7683], ["O", 0.2765, 0.294, 0.5709], ["Al", 0.3943, 0.2258, 0.8354], ["O", 0.7439, 0.6728, 0.6987], ["O", 0.107, 0.3179, 0.874], ["O", 0.4554, 0.2021, 0.9457], ["Al", 0.7771, 0.969, 0.8172], ["Al", 0.6919, 0.6834, 0.9231], ["Al", 0.5844, 0.5754, 0.8566], ["O", 0.2954, 0.7677, 0.6794], ["Al", 0.6576, 0.7936, 0.6981], ["O", 0.8342, 0.8651, 0.7778], ["Al", 0.0278, 0.5649, 0.6114], ["Al", 0.3196, 0.4477, 0.6955], ["N", 0.8661, 0.8943, 0.8588], ["O", 0.371, 0.3994, 0.4824], ["Al", 0.2185, 0.783, 0.6339], ["O", 0.2765, 0.0611, 0.5472], ["O", 0.0931, 0.1566, 0.5816], ["Al", 0.2945, 0.8431, 0.9419], ["Al", 0.7662, 0.4775, 0.6186], ["Al", 0.1581, 0.1559, 0.8696], ["Al", 0.0397, 0.3991, 0.6794], ["O", 0.1415, 0.0679, 0.8224], ["O", 0.7289, 0.5701, 0.884], ["O", 0.0724, 0.5024, 0.4851], ["Al", 0.5551, 0.4419, 0.6729], ["O", 0.5637, 0.4344, 0.8953], ["O", 0.2905, 0.183, 0.6365], ["N", 0.6417, 0.0207, 0.6263], ["Al", 0.6314, 0.0776, 0.5743], ["O", 0.9445, 0.2995, 0.7134], ["Al", 0.3625, 0.7286, 0.8538], ["Al", 0.4267, 0.7143, 0.7021], ["Al", 0.4987, 0.9729, 0.8323], ["Al", 0.6199, 0.1629, 0.6596], ["O", 0.0013, 0.5482, 0.6948], ["O", 0.3455, 0.3646, 0.8711], ["Al", 0.9823, 0.087, 0.9422], ["Al", 0.6176, 0.3336, 0.772], ["O", 0.0468, 0.4095, 0.6214], ["O", 0.7029, 0.791, 0.489], ["O", 0.2515, 0.7122, 0.8157], ["Al", 0.3569, 0.1539, 0.5856], ["Al", 0.0676, 0.4363, 0.9086], ["Al", 0.6139, 0.6852, 0.5127], ["O", 0.9226, 0.23, 0.958], ["O", 0.4678, 0.8188, 0.8225], ["Al", 0.0663, 0.0566, 0.6226], ["Al", 0.894, 0.9086, 0.7283], ["O", 0.1136, 0.6716, 0.6416], ["O", 0.9172, 0.4486, 0.9194], ["O", 0.6754, 0.8439, 0.9254], ["O", 0.4731, 0.2924, 0.7867], ["O", 0.6171, 0.5315, 0.6305], ["N", 0.8711, 0.6026, 0.6211], ["O", 0.5517, 0.7786, 0.7367], ["Al", 0.0103, 0.9842, 0.841], ["Al", 0.7997, 0.2995, 0.544], ["Al", 0.8526, 0.5885, 0.6799], ["N", 0.0141, 0.0972, 0.8864], ["Al", 0.6525, 0.3243, 0.8637], ["O", 0.1622, 0.9306, 0.617], ["Al", 0.4014, 0.0771, 0.9175], ["N", 0.6298, 0.6143, 0.9723], ["Al", 0.1725, 0.8043, 0.7816], ["Al", 0.7937, 0.3767, 0.7221], ["Al", 0.1444, 0.1367, 0.5292], ["O", 0.8377, 0.9832, 0.4772], ["O", 0.3053, 0.1502, 0.8832], ["Al", 0.3441, 0.408, 0.541], ["O", 0.5959, 0.6092, 0.4649], ["O", 0.6817, 0.9948, 0.5327], ["O", 0.4323, 0.5468, 0.6809], ["O", 0.0697, 0.0435, 0.4968], ["O", 0.0482, 0.8469, 0.8125], ["Al", 0.9146, 0.2038, 0.8541], ["O", 0.7624, 0.9121, 0.6958], ["O", 0.6621, 0.1049, 0.9773], ["Al", 0.9323, 0.157, 0.6839], ["O", 0.7591, 0.2587, 0.7613], ["O", 0.7576, 0.2296, 0.4945], ["Al", 0.9075, 0.7805, 0.8189], ["O", 0.3501, 0.8381, 0.8916], ["O", 0.9891, 0.2804, 0.8064], ["O", 0.8262, 0.4956, 0.7546], ["O", 0.6647, 0.4185, 0.8178], ["O", 0.5249, 0.235, 0.8671], ["O", 0.1547, 0.2671, 0.4946], ["O", 0.2994, 0.7788, 0.5852], ["Al", 0.3575, 0.1759, 0.6862], ["O", 0.1958, 0.4905, 0.8187], ["O", 0.2533, 0.2612, 0.8048], ["O", 0.4834, 0.4213, 0.566], ["O", 0.2801, 0.4475, 0.7485], ["O", 0.2388, 0.9245, 0.7611], ["Al", 0.8285, 0.8658, 0.9134], ["N", 0.1489, 0.7756, 0.9479], ["O", 0.1699, 0.494, 0.9462], ["O", 0.7705, 0.1579, 0.6756], ["N", 0.2291, 0.7198, 0.503], ["O", 0.7107, 0.3958, 0.9603], ["O", 0.7253, 0.1982, 0.5769], ["O", 0.1027, 0.114, 0.9786], ["O", 0.15, 0.6736, 0.7484], ["O", 0.0505, 0.5827, 0.8861], ["O", 0.4892, 0.6507, 0.5439], ["O", 0.5912, 0.0907, 0.4578], ["Al", 0.7799, 0.0059, 0.6529], ["O", 0.5061, 0.1775, 0.5704], ["Al", 0.313, 0.5046, 0.8555], ["O", 0.9479, 0.323, 0.541], ["O", 0.6392, 0.6412, 0.8067], ["O", 0.4428, 0.8091, 0.9611], ["Al", 0.7657, 0.5512, 0.7989], ["O", 0.7072, 0.645, 0.5542], ["O", 0.8561, 0.7106, 0.9223], ["O", 0.8075, 0.4331, 0.6699], ["O", 0.6274, 0.3964, 0.7207], ["O", 0.3929, 0.0746, 0.8127], ["O", 0.8842, 0.09, 0.8134], ["O", 0.4882, 0.0896, 0.6802], ["O", 0.4023, 0.9917, 0.6061], ["Al", 0.4451, 0.3243, 0.9099], ["Al", 0.8243, 0.3269, 0.9311], ["O", 0.5049, 0.9886, 0.89], ["O", 0.8795, 0.6296, 0.8286], ["O", 0.8726, 0.8245, 0.5559], ["O", 0.3043, 0.9973, 0.9521], ["O", 0.0162, 0.6179, 0.5585], ["Al", 0.0815, 0.6874, 0.6995], ["O", 0.5773, 0.3037, 0.6411], ["O", 0.2891, 0.1584, 0.736], ["Al", 0.1589, 0.2794, 0.6182], ["O", 0.4356, 0.5805, 0.8335], ["Al", 0.259, 0.5888, 0.7762], ["O", 0.5474, 0.6924, 0.8929], ["Al", 0.26, 0.0612, 0.7819], ["Al", 0.2818, 0.9343, 0.5789], ["Al", 0.1313, 0.6035, 0.5208], ["O", 0.9293, 0.0218, 0.6446], ["Al", 0.5918, 0.3088, 0.584], ["O", 0.3909, 0.6528, 0.754], ["Al", 0.3346, 0.6794, 0.5436], ["O", 0.5303, 0.8133, 0.6636], ["O", 0.9179, 0.3682, 0.455], ["Al", 0.0221, 0.3561, 0.4973], ["N", 0.9001, 0.9471, 0.9586], ["O", 0.3996, 0.8817, 0.4674], ["Al", 0.3401, 0.3005, 0.757], ["O", 0.6356, 0.0061, 0.8136], ["N", 0.7117, 0.4164, 0.5694], ["N", 0.7912, 0.2669, 0.8802], ["O", 0.2915, 0.6187, 0.8912], ["O", 0.4085, 0.3192, 0.7014], ["O", 0.9947, 0.8108, 0.7078]]}, "structure_after_r2scan": {"lattice_angstrom": [[11.336, 0.0, 0.0], [0.0, 11.336, 0.0], [0.0, 0.0, 32.076]], "sites_fractional": [["Ga", 0.9837, 0.0116, 0.4509], ["Ga", 0.2632, 0.2971, 0.4507], ["Ga", 0.9953, 0.4982, 0.431], ["Ga", 0.2694, 0.791, 0.4547], ["Ga", 0.4791, 0.9892, 0.438], ["Ga", 0.7807, 0.2821, 0.4391], ["Ga", 0.4785, 0.4973, 0.4434], ["Ga", 0.6939, 0.7238, 0.4347], ["As", 0.1375, 0.3824, 0.3941], ["As", 0.3571, 0.1375, 0.4033], ["As", 0.117, 0.8801, 0.4064], ["As", 0.3612, 0.6344, 0.4013], ["As", 0.6188, 0.3759, 0.4014], ["As", 0.8786, 0.1301, 0.3974], ["As", 0.6109, 0.8742, 0.3917], ["As", 0.8642, 0.6341, 0.3985], ["Ga", 0.0047, 0.2509, 0.3532], ["Ga", 0.2402, 0.0023, 0.3576], ["Ga", 0.0042, 0.7573, 0.3557], ["Ga", 0.2583, 0.5089, 0.352], ["Ga", 0.4954, 0.2451, 0.3564], ["Ga", 0.7515, 0.0, 0.3538], ["Ga", 0.4914, 0.7408, 0.3522], ["Ga", 0.7445, 0.498, 0.3541], ["As", 0.125, 0.125, 0.3093], ["As", 0.375, 0.375, 0.3093], ["As", 0.125, 0.625, 0.3093], ["As", 0.375, 0.875, 0.3093], ["As", 0.625, 0.125, 0.3093], ["As", 0.875, 0.375, 0.3093], ["As", 0.625, 0.625, 0.3093], ["As", 0.875, 0.875, 0.3093], ["Ga", 0.0, 0.0, 0.2651], ["Ga", 0.25, 0.25, 0.2651], ["Ga", 0.0, 0.5, 0.2651], ["Ga", 0.25, 0.75, 0.2651], ["Ga", 0.5, 0.0, 0.2651], ["Ga", 0.75, 0.25, 0.2651], ["Ga", 0.5, 0.5, 0.2651], ["Ga", 0.75, 0.75, 0.2651], ["As", 0.125, 0.375, 0.2209], ["As", 0.375, 0.125, 0.2209], ["As", 0.125, 0.875, 0.2209], ["As", 0.375, 0.625, 0.2209], ["As", 0.625, 0.375, 0.2209], ["As", 0.875, 0.125, 0.2209], ["As", 0.625, 0.875, 0.2209], ["As", 0.875, 0.625, 0.2209], ["Ga", 0.0, 0.25, 0.1767], ["Ga", 0.25, 0.0, 0.1767], ["Ga", 0.0, 0.75, 0.1767], ["Ga", 0.25, 0.5, 0.1767], ["Ga", 0.5, 0.25, 0.1767], ["Ga", 0.75, 0.0, 0.1767], ["Ga", 0.5, 0.75, 0.1767], ["Ga", 0.75, 0.5, 0.1767], ["As", 0.125, 0.125, 0.1325], ["As", 0.375, 0.375, 0.1325], ["As", 0.125, 0.625, 0.1325], ["As", 0.375, 0.875, 0.1325], ["As", 0.625, 0.125, 0.1325], ["As", 0.875, 0.375, 0.1325], ["As", 0.625, 0.625, 0.1325], ["As", 0.875, 0.875, 0.1325], ["Ga", 0.002, 0.9985, 0.0906], ["Ga", 0.2544, 0.2498, 0.0882], ["Ga", 0.0023, 0.5041, 0.0844], ["Ga", 0.25, 0.7475, 0.0859], ["Ga", 0.5066, 0.9911, 0.0871], ["Ga", 0.7477, 0.2523, 0.0899], ["Ga", 0.4967, 0.4971, 0.0877], ["Ga", 0.7598, 0.7432, 0.0861], ["As", 0.1415, 0.3751, 0.0392], ["As", 0.3855, 0.1271, 0.0442], ["As", 0.1266, 0.885, 0.0433], ["As", 0.3731, 0.6175, 0.0394], ["As", 0.6183, 0.3665, 0.0445], ["As", 0.873, 0.1211, 0.0501], ["As", 0.6385, 0.8694, 0.0418], ["As", 0.8943, 0.6367, 0.0353], ["Ga", 0.0105, 0.2306, 0.0088], ["Ga", 0.2318, 0.038, 0.0026], ["Ga", 0.019, 0.8244, 0.9805], ["Ga", 0.2862, 0.4723, 0.9876], ["Ga", 0.5421, 0.1971, 0.9958], ["Ga", 0.7674, 0.0017, 0.9978], ["Ga", 0.5256, 0.7259, 0.0009], ["Ga", 0.7351, 0.5163, 0.0069], ["Al", 0.5005, 0.9509, 0.6448], ["Al", 0.1262, 0.35, 0.8175], ["O", 0.191, 0.3803, 0.669], ["Al", 0.7104, 0.0802, 0.4862], ["Al", 0.8866, 0.5883, 0.887], ["Al", 0.5885, 0.5361, 0.5747], ["Al", 0.5069, 0.7068, 0.7836], ["Al", 0.1594, 0.6387, 0.9183], ["O", 0.0605, 0.189, 0.6571], ["Al", 0.8543, 0.6787, 0.5715], ["Al", 0.5754, 0.477, 0.9484], ["Al", 0.7876, 0.8871, 0.5182], ["Al", 0.5149, 0.8405, 0.9109], ["O", 0.2548, 0.5361, 0.5506], ["O", 0.4244, 0.4285, 0.9559], ["O", 0.9276, 0.0664, 0.7314], ["Al", 0.8997, 0.1913, 0.7674], ["O", 0.2745, 0.294, 0.5723], ["Al", 0.391, 0.2257, 0.8343], ["O", 0.7406, 0.6692, 0.6993], ["O", 0.1049, 0.3184, 0.8731], ["O", 0.4534, 0.2022, 0.9446], ["Al", 0.7741, 0.9684, 0.8166], ["Al", 0.6908, 0.6844, 0.9229], ["Al", 0.5835, 0.5764, 0.8565], ["O", 0.2948, 0.7644, 0.6787], ["Al", 0.6537, 0.7894, 0.698], ["O", 0.8298, 0.8637, 0.7775], ["Al", 0.0218, 0.5632, 0.6116], ["Al", 0.3129, 0.4421, 0.6929], ["N", 0.8636, 0.894, 0.8582], ["O", 0.3692, 0.3984, 0.4828], ["Al", 0.215, 0.7813, 0.634], ["O", 0.2719, 0.0599, 0.5472], ["O", 0.0905, 0.1556, 0.582], ["Al", 0.2927, 0.8424, 0.9418], ["Al", 0.7634, 0.4741, 0.6187], ["Al", 0.1552, 0.1553, 0.8684], ["Al", 0.0336, 0.392, 0.6777], ["O", 0.139, 0.0662, 0.8215], ["O", 0.7271, 0.5706, 0.884], ["O", 0.0681, 0.5012, 0.4853], ["Al", 0.5497, 0.4361, 0.6722], ["O", 0.5625, 0.4333, 0.8945], ["O", 0.2852, 0.1751, 0.6365], ["N", 0.6386, 0.0164, 0.6256], ["Al", 0.6259, 0.0742, 0.5736], ["O", 0.9401, 0.2948, 0.7139], ["Al", 0.358, 0.7291, 0.8526], ["Al", 0.4244, 0.7075, 0.7011], ["Al", 0.4954, 0.9717, 0.8312], ["Al", 0.6161, 0.1575, 0.6594], ["O", 0.999, 0.5422, 0.6941], ["O", 0.3448, 0.3648, 0.8695], ["Al", 0.9811, 0.0872, 0.9416], ["Al", 0.6134, 0.3314, 0.7712], ["O", 0.0378, 0.4074, 0.6202], ["O", 0.7013, 0.787, 0.489], ["O", 0.2494, 0.7107, 0.8139], ["Al", 0.3528, 0.151, 0.5858], ["Al", 0.0649, 0.4356, 0.9081], ["Al", 0.6109, 0.6821, 0.5128], ["O", 0.9214, 0.2306, 0.9575], ["O", 0.4646, 0.8174, 0.8213], ["Al", 0.0648, 0.0565, 0.6231], ["Al", 0.8888, 0.9056, 0.7278], ["O", 0.1094, 0.6699, 0.6416], ["O", 0.9148, 0.4489, 0.9191], ["O", 0.6739, 0.8445, 0.9252], ["O", 0.4679, 0.2926, 0.7853], ["O", 0.6138, 0.5264, 0.6307], ["N", 0.8656, 0.6016, 0.6218], ["O", 0.5465, 0.7722, 0.7361], ["Al", 0.0074, 0.9837, 0.84], ["Al", 0.7964, 0.2964, 0.5438], ["Al", 0.8485, 0.5835, 0.6808], ["N", 0.0113, 0.0969, 0.8855], ["Al", 0.6504, 0.323, 0.8626], ["O", 0.1601, 0.9296, 0.6174], ["Al", 0.3986, 0.0771, 0.9166], ["N", 0.6287, 0.6144, 0.9723], ["Al", 0.1682, 0.8023, 0.7805], ["Al", 0.7895, 0.3732, 0.7217], ["Al", 0.1394, 0.1356, 0.5294], ["O", 0.8346, 0.9817, 0.4774], ["O", 0.3022, 0.1502, 0.8823], ["Al", 0.3413, 0.4066, 0.5415], ["O", 0.5934, 0.6062, 0.4648], ["O", 0.6755, 0.9926, 0.5317], ["O", 0.4266, 0.541, 0.6794], ["O", 0.0652, 0.0426, 0.4969], ["O", 0.0449, 0.8453, 0.8117], ["Al", 0.9118, 0.2032, 0.8533], ["O", 0.7581, 0.9084, 0.6952], ["O", 0.6606, 0.1063, 0.9771], ["Al", 0.9273, 0.1526, 0.6837], ["O", 0.7547, 0.2563, 0.7609], ["O", 0.753, 0.2287, 0.494], ["Al", 0.9041, 0.7795, 0.8184], ["O", 0.3471, 0.8362, 0.8912], ["O", 0.9871, 0.2795, 0.8054], ["O", 0.8226, 0.4946, 0.753], ["O", 0.6627, 0.4168, 0.8166], ["O", 0.5224, 0.2343, 0.8658], ["O", 0.1532, 0.2661, 0.495], ["O", 0.2945, 0.7766, 0.585], ["Al", 0.354, 0.1695, 0.6857], ["O", 0.1954, 0.4892, 0.8172], ["O", 0.2499, 0.2603, 0.804], ["O", 0.4814, 0.4187, 0.5658], ["O", 0.268, 0.4425, 0.7454], ["O", 0.2344, 0.9225, 0.76], ["Al", 0.8273, 0.8666, 0.9131], ["N", 0.148, 0.7729, 0.948], ["O", 0.1686, 0.4919, 0.9453], ["O", 0.7666, 0.1529, 0.6748], ["N", 0.2254, 0.7177, 0.5029], ["O", 0.7089, 0.3961, 0.9597], ["O", 0.7202, 0.1946, 0.576], ["O", 0.101, 0.1149, 0.9785], ["O", 0.1462, 0.6719, 0.7472], ["O", 0.0483, 0.5821, 0.8855], ["O", 0.4858, 0.648, 0.5438], ["O", 0.59, 0.0901, 0.4561], ["Al", 0.7773, 0.0011, 0.6519], ["O", 0.5013, 0.1751, 0.5704], ["Al", 0.3122, 0.5046, 0.8542], ["O", 0.945, 0.3161, 0.5399], ["O", 0.6372, 0.6399, 0.8062], ["O", 0.4413, 0.8095, 0.9607], ["Al", 0.7627, 0.5499, 0.7976], ["O", 0.7036, 0.6412, 0.5543], ["O", 0.8549, 0.7109, 0.9218], ["O", 0.8061, 0.4278, 0.6696], ["O", 0.6231, 0.3935, 0.7201], ["O", 0.3896, 0.0734, 0.8118], ["O", 0.8812, 0.0894, 0.8128], ["O", 0.485, 0.0839, 0.6797], ["O", 0.4003, 0.9873, 0.6053], ["Al", 0.4433, 0.3243, 0.9087], ["Al", 0.8223, 0.327, 0.9306], ["O", 0.5011, 0.9874, 0.8889], ["O", 0.8762, 0.6282, 0.8278], ["O", 0.8657, 0.8238, 0.5569], ["O", 0.3024, 0.9972, 0.9515], ["O", 0.0109, 0.6173, 0.5588], ["Al", 0.0748, 0.6831, 0.6989], ["O", 0.5737, 0.2982, 0.6408], ["O", 0.2851, 0.1552, 0.7354], ["Al", 0.1574, 0.2792, 0.6183], ["O", 0.4354, 0.5823, 0.833], ["Al", 0.2536, 0.5851, 0.7743], ["O", 0.547, 0.6928, 0.8927], ["Al", 0.2566, 0.0582, 0.7812], ["Al", 0.2781, 0.9323, 0.5786], ["Al", 0.127, 0.6023, 0.5211], ["O", 0.9272, 0.0188, 0.6445], ["Al", 0.5894, 0.3052, 0.5837], ["O", 0.3885, 0.6431, 0.753], ["Al", 0.3309, 0.6775, 0.5436], ["O", 0.5292, 0.8077, 0.6626], ["O", 0.9158, 0.3665, 0.454], ["Al", 0.0191, 0.3539, 0.4967], ["N", 0.8994, 0.9471, 0.9583], ["O", 0.4005, 0.878, 0.4675], ["Al", 0.3343, 0.2984, 0.7557], ["O", 0.6326, 0.0057, 0.813], ["N", 0.7096, 0.4133, 0.5695], ["N", 0.7888, 0.2666, 0.8796], ["O", 0.2889, 0.618, 0.8898], ["O", 0.403, 0.3148, 0.7001], ["O", 0.9875, 0.8053, 0.7077]]}, "definitions": "The barrier for holes is the channel's valence edge less the insulator's, and that for electrons is the insulator's conduction edge less the channel's. By our own rule, the glass's valence edge passes over one filled level for every 20 anions, which in oxides usually puts it 0.2 to 0.7 eV under the highest, and with nitrogen can put it further. Its conduction edge passes over up to as many empty levels that are spread over fewer than ten atoms.", "run_times": ["r²SCAN and HSE06 on the channel's crystal in our DFT code (8 atoms): 46 s on 16 vCPUs (Intel Xeon).", "melt, quench and vibrations of the glass with PET-MAD, 6 runs (124 atoms): 1,336 to 3,092 s each on 4 vCPUs (AMD EPYC, Intel Xeon).", "r²SCAN relaxation of the glass in our DFT code, 6 runs (124 atoms): 96 to 401 s each on 16 vCPUs (AMD EPYC, Intel Xeon).", "levels of the glass in our DFT code, once with HSE06 and twice with dielectric-dependent PBE0, 6 runs (124 atoms): 102 to 258 s each on 16 vCPUs (AMD EPYC, Intel Xeon).", "melt and quench of the insulator on the channel with PET-MAD, 10 runs (260 atoms): 864 to 1,653 s each on 16 vCPUs (AMD EPYC, Intel Xeon).", "r²SCAN relaxation of the stack in our DFT code, 10 runs (260 atoms): 162 to 872 s each on 16 vCPUs (Intel Xeon)."]}